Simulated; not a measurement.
{"material": "amorphous SiO₂/largely crystalline HfO₂ with an oxide layer of 75% W and 25% Mo", "family": "dipole layers between amorphous silica and largely crystalline hafnia", "design": {"dopant": "W", "codopant": "Mo", "share": 25}, "added_cations_1e14_per_cm2": {"Mo": 1.81, "W": 5.44}, "method": "Learned potentials made this structure. NEP89 quenched the two films, and PET-MAD relaxed them, and then, with every mass set to 25 u, melted the middle of the stack at 5000 K, held it at 3200 K for 4.5 ps, cooled it to 1400 K in 9 ps and then to 100 K, and relaxed it. r²SCAN at 500 eV (PAW, Γ point, dipole correction) then relaxed it for up to 12 steps, towards 0.12 eV/Å. Atoms tagged 0 stayed where the potentials put them, and those tagged 2 moved as one body. The undoped stacks' and crystalline oxides' values were calculated beforehand in the DFT code, with the same PAW files. A threshold shift is the vacuum step of a blank, which is the same stack with a layer of HfO₂, less this stack's.", "check_against_measurements": "This method missed its check: for six elements, differences between mean shifts were 0.32 V off, where 0.25 was allowed and predicting no change gives 0.44. That supports a large change's direction, and not its size. The other quantities are unchecked. No measured shift was compared for Mo. No measured shift was compared for W.", "limits": "There is no silicon channel, gate metal or fixed charge, and the layer was put at the interface by hand. The potentials have no explicit long-range electrostatics. PET-MAD's energies favour large dipoles more than r²SCAN's do, so it probably exaggerates differences between layers. The slab's free faces can set its gap. The melt's height is fixed by an assumed volume for each oxide, which the added thickness mostly repeats.", "note": "This is one small glass. Its step scatters from glass to glass by 0.6 to 1.2 V, depending on the layer, so only the mean of many is a prediction. A state's shares are as the DFT code divides it among the atoms, and another division would give other shares.", "zero_of_the_shifts": "The blank only adds HfO₂ to HfO₂, which should shift nothing, yet its vacuum step lies 0.26 ± 0.05 V from that of the stack with no layer, for an unknown cause. So the zero of these shifts is unsure by about that much, and those from the blank were mostly more negative than the measured ones. This layer's mean shift is negative from the blank and positive from the stack with no layer, so the calculation doesn't show which way it moves a threshold.", "threshold_shift_of_all_cells_V": {"mean": -0.197, "standard_error": 0.074, "cells": 125, "mean_from_the_stack_with_no_layer": 0.069}, "r2SCAN": {"vacuum_step_hafnia_less_silica_eV": -1.714, "slab_gap_eV": 3.017, "highest_filled_state_shares": {"O": 0.97, "Si": 0.01, "Hf": 0.0, "Mo": 0.0, "W": 0.02}, "lowest_empty_state_shares": {"O": 0.38, "Si": 0.0, "Hf": 0.03, "Mo": 0.55, "W": 0.04}, "threshold_shift_V": 0.688, "largest_force_left_eV_per_angstrom": 0.094, "dopants": {"Mo": {"effective_coordination_number": 3.88, "oxygen_bond_angstrom": 1.776, "share_of_its_oxygens_on_Si": 0.0, "share_of_its_oxygens_on_Hf": 0.44}, "W": {"effective_coordination_number": 4.17, "oxygen_bond_angstrom": 1.815, "share_of_its_oxygens_on_Si": 0.15, "share_of_its_oxygens_on_Hf": 0.44}}, "Si_O_Si_bridges": 46, "oxygens_on_one_Si": 4, "O_O_bonds": 0}, "structure_from_the_learned_potentials": {"cell_angstrom": [10.5, 10.5, 31.0], "elements": "O Si O Si O O O O O O Si O Si O O O O Si O Si O O O Si O O Si O O O O Si Si Si O O Si O Si O O O O O O O Si Si Si O Si O Si Si O Si O O O O Si O Si Si O O O O O O Si O O Hf O O O O O O O Hf O O Hf O O Hf Hf Hf Hf O O O O O Hf O O O O O Hf O Hf Hf Hf O Hf O Hf Hf O O O Hf O Hf Hf O O O O Hf O O O O O O Hf O O Hf O O Hf O O Hf Hf O O O O O Mo O O W Mo O O W O O W O O O O W O O O O O O O O W O W O O O", "tags": "10001100010110110101101110011001111100011100111000100111100001000000010011211212221112221112221121211221212112211211211221221222211222112112221111111111111111111111111111111111", "positions_angstrom": [[1.023, 2.891, 10.544], [8.499, 0.38, 6.579], [6.005, 5.307, 8.172], [9.253, 5.872, 7.114], [7.344, 2.06, 12.189], [6.954, 3.718, 10.081], [2.183, 1.842, 8.36], [8.112, 10.235, 8.023], [0.698, 2.908, 6.44], [6.172, 9.037, 9.526], [9.8, 2.844, 7.287], [9.917, 5.909, 10.742], [0.975, 1.744, 9.434], [5.594, 0.103, 7.553], [2.867, 3.31, 12.234], [9.275, 0.455, 11.609], [1.512, 9.627, 8.029], [6.633, 8.521, 11.004], [10.091, 1.973, 8.623], [9.314, 7.202, 9.964], [4.372, 4.059, 9.985], [7.318, 10.379, 5.567], [7.027, 0.947, 9.91], [4.081, 4.209, 11.604], [6.955, 9.834, 11.906], [7.854, 5.862, 6.282], [1.434, 7.113, 6.265], [0.986, 9.463, 12.193], [2.479, 8.536, 10.039], [1.994, 0.681, 6.0], [9.397, 4.352, 7.653], [1.108, 9.289, 10.59], [10.461, 0.154, 12.719], [1.251, 2.975, 12.145], [7.599, 4.758, 14.77], [5.428, 7.716, 11.703], [5.011, 2.874, 6.364], [5.503, 6.865, 6.064], [4.252, 7.87, 6.072], [7.936, 7.59, 10.743], [3.613, 7.805, 13.74], [1.08, 0.339, 10.164], [9.069, 6.907, 8.378], [4.816, 9.271, 5.356], [10.343, 8.442, 10.054], [3.721, 5.76, 11.981], [7.021, 3.568, 11.712], [2.5, 8.381, 8.42], [2.096, 2.129, 6.756], [8.59, 2.023, 6.557], [4.576, 6.883, 12.773], [5.71, 4.23, 5.783], [5.738, 3.947, 9.048], [9.651, 5.269, 12.225], [8.197, 4.555, 12.19], [7.679, 0.697, 11.404], [0.326, 4.221, 12.63], [1.685, 7.072, 7.885], [0.053, 6.23, 6.146], [9.991, 10.393, 6.273], [1.025, 9.971, 6.499], [5.529, 3.884, 12.287], [6.66, 10.376, 8.735], [6.28, 5.552, 6.571], [3.852, 8.416, 7.539], [5.303, 1.534, 5.482], [3.381, 3.003, 6.33], [5.571, 2.79, 7.909], [1.128, 8.597, 5.67], [0.775, 1.579, 12.872], [5.718, 0.02, 5.93], [2.946, 6.941, 5.579], [9.318, 2.543, 15.345], [3.174, 3.811, 16.703], [6.445, 9.27, 23.824], [2.976, 0.268, 20.034], [1.156, 0.173, 21.924], [6.443, 4.023, 23.825], [8.217, 5.838, 21.923], [8.196, 3.697, 25.636], [8.195, 8.948, 25.637], [4.693, 5.138, 24.119], [1.191, 7.901, 21.77], [8.218, 0.038, 21.984], [9.824, 1.534, 21.59], [9.944, 9.271, 23.821], [1.202, 1.255, 25.584], [8.194, 10.386, 24.111], [6.571, 7.404, 18.284], [2.998, 1.61, 21.483], [10.062, 6.67, 21.501], [9.947, 1.297, 23.63], [4.696, 1.255, 25.583], [2.941, 4.024, 23.826], [0.54, 1.577, 17.314], [1.373, 4.204, 17.978], [4.696, 10.385, 24.112], [4.701, 0.224, 21.971], [1.192, 3.695, 25.644], [7.917, 9.206, 18.311], [6.59, 0.252, 20.034], [6.444, 6.547, 23.634], [2.944, 7.801, 25.215], [7.588, 8.087, 13.978], [2.944, 2.548, 25.211], [4.689, 4.223, 20.087], [9.945, 2.551, 25.212], [1.162, 5.356, 21.938], [1.458, 4.229, 20.027], [1.19, 8.948, 25.638], [1.194, 5.136, 24.118], [1.196, 9.431, 20.271], [6.484, 3.063, 19.734], [2.947, 1.301, 23.624], [0.834, 7.253, 17.663], [2.961, 6.872, 21.528], [4.69, 3.695, 25.639], [6.363, 6.66, 21.553], [4.547, 9.461, 20.266], [9.947, 4.02, 23.825], [8.187, 1.258, 25.581], [1.057, 7.736, 14.798], [1.2, 6.508, 25.588], [1.193, 10.387, 24.11], [7.184, 8.224, 20.59], [2.949, 6.551, 23.631], [2.943, 9.276, 23.829], [9.944, 6.547, 23.634], [8.196, 6.507, 25.589], [5.507, 6.157, 13.871], [6.517, 1.65, 21.534], [6.442, 1.298, 23.625], [4.696, 8.945, 25.637], [6.445, 7.799, 25.216], [3.047, 2.981, 19.99], [8.244, 2.655, 21.649], [9.945, 7.803, 25.213], [4.743, 5.391, 21.963], [4.734, 7.969, 21.667], [6.442, 2.55, 25.209], [8.196, 5.137, 24.116], [4.694, 6.504, 25.593], [8.529, 6.68, 18.349], [4.809, 2.729, 21.633], [10.388, 5.609, 19.73], [6.873, 4.486, 17.191], [7.379, 3.075, 18.101], [6.978, 1.681, 17.26], [5.957, 5.996, 19.66], [1.908, 0.327, 16.892], [10.128, 6.092, 17.871], [3.148, 1.684, 16.939], [9.926, 5.036, 16.418], [9.255, 8.017, 14.321], [4.82, 3.982, 15.444], [9.705, 6.515, 13.279], [8.208, 9.692, 19.968], [9.225, 7.638, 16.012], [3.046, 9.013, 16.433], [2.994, 5.532, 20.055], [1.453, 3.382, 15.467], [6.103, 5.273, 15.378], [4.396, 4.156, 18.128], [9.724, 8.453, 20.405], [6.051, 6.78, 16.475], [2.861, 8.295, 20.039], [9.186, 3.222, 18.194], [9.654, 0.414, 19.87], [9.727, 9.831, 13.94], [1.226, 9.792, 18.25], [10.467, 3.135, 16.446], [5.234, 8.757, 18.577], [2.681, 7.631, 15.349], [0.943, 2.668, 21.241], [2.987, 5.997, 16.018], [1.368, 0.096, 15.289]]}, "structure_after_r2SCAN": {"cell_angstrom": [10.5, 10.5, 31.0], "elements": "O Si O Si O O O O O O Si O Si O O O O Si O Si O O O Si O O Si O O O O Si Si Si O O Si O Si O O O O O O O Si Si Si O Si O Si Si O Si O O O O Si O Si Si O O O O O O Si O O Hf O O O O O O O Hf O O Hf O O Hf Hf Hf Hf O O O O O Hf O O O O O Hf O Hf Hf Hf O Hf O Hf Hf O O O Hf O Hf Hf O O O O Hf O O O O O O Hf O O Hf O O Hf O O Hf Hf O O O O O Mo O O W Mo O O W O O W O O O O W O O O O O O O O W O W O O O", "tags": "10001100010110110101101110011001111100011100111000100111100001000000010011211212221112221112221121211221212112211211211221221222211222112112221111111111111111111111111111111111", "positions_angstrom": [[1.051, 2.926, 10.522], [8.499, 0.38, 6.579], [6.005, 5.307, 8.172], [9.253, 5.872, 7.114], [7.406, 2.106, 12.161], [6.978, 3.732, 10.056], [2.183, 1.842, 8.36], [8.112, 10.235, 8.023], [0.698, 2.908, 6.44], [6.19, 9.044, 9.534], [9.8, 2.844, 7.287], [9.991, 5.952, 10.727], [0.979, 1.762, 9.43], [5.594, 0.103, 7.553], [2.923, 3.339, 12.215], [9.321, 0.513, 11.558], [1.512, 9.627, 8.029], [6.686, 8.552, 11.007], [10.091, 1.973, 8.623], [9.347, 7.223, 9.95], [4.397, 4.09, 10.003], [7.318, 10.379, 5.567], [7.029, 0.974, 9.887], [4.146, 4.244, 11.623], [7.008, 9.883, 11.879], [7.854, 5.862, 6.282], [1.434, 7.113, 6.265], [0.998, 9.49, 12.177], [2.492, 8.546, 10.037], [1.994, 0.681, 6.0], [9.397, 4.352, 7.653], [1.125, 9.311, 10.573], [10.502, 0.222, 12.673], [1.308, 3.022, 12.114], [7.853, 4.857, 14.685], [5.494, 7.745, 11.721], [5.011, 2.874, 6.364], [5.503, 6.865, 6.064], [4.252, 7.87, 6.072], [7.979, 7.612, 10.739], [3.706, 7.857, 13.746], [1.11, 0.364, 10.168], [9.069, 6.907, 8.378], [4.816, 9.271, 5.356], [10.355, 8.48, 10.03], [3.809, 5.784, 12.056], [7.089, 3.615, 11.682], [2.5, 8.381, 8.42], [2.096, 2.129, 6.756], [8.59, 2.023, 6.557], [4.681, 6.915, 12.812], [5.71, 4.23, 5.783], [5.738, 3.947, 9.048], [9.725, 5.328, 12.215], [8.268, 4.61, 12.141], [7.719, 0.744, 11.364], [0.392, 4.266, 12.616], [1.685, 7.072, 7.885], [0.053, 6.23, 6.146], [9.991, 10.393, 6.273], [1.025, 9.971, 6.499], [5.606, 3.928, 12.285], [6.66, 10.376, 8.735], [6.28, 5.552, 6.571], [3.852, 8.416, 7.539], [5.303, 1.534, 5.482], [3.381, 3.003, 6.33], [5.571, 2.79, 7.909], [1.128, 8.597, 5.67], [0.841, 1.624, 12.84], [5.718, 0.02, 5.93], [2.946, 6.941, 5.579], [9.71, 2.507, 15.372], [3.545, 3.949, 16.691], [7.03, 9.511, 23.865], [3.579, 0.454, 20.054], [1.746, 0.395, 21.953], [7.028, 4.264, 23.866], [8.815, 6.012, 21.993], [8.781, 3.938, 25.677], [8.78, 9.19, 25.678], [5.278, 5.379, 24.16], [1.806, 8.107, 21.825], [8.798, 0.252, 22.038], [10.343, 1.743, 21.627], [10.529, 9.512, 23.861], [1.787, 1.496, 25.625], [8.779, 10.627, 24.152], [7.195, 7.488, 18.21], [3.546, 1.795, 21.508], [10.638, 6.912, 21.568], [10.532, 1.538, 23.67], [5.281, 1.496, 25.624], [3.526, 4.265, 23.867], [0.973, 1.775, 17.485], [1.65, 4.472, 18.096], [5.28, 10.626, 24.152], [5.289, 0.426, 22.0], [1.777, 3.936, 25.685], [8.551, 9.26, 18.373], [7.16, 0.379, 20.069], [7.029, 6.788, 23.675], [3.529, 8.042, 25.256], [7.694, 8.156, 13.775], [3.528, 2.789, 25.252], [5.201, 4.421, 20.077], [10.53, 2.792, 25.253], [1.753, 5.581, 22.012], [1.979, 4.452, 20.171], [1.775, 9.189, 25.679], [1.779, 5.377, 24.159], [1.819, 9.61, 20.335], [6.896, 3.129, 19.67], [3.532, 1.542, 23.664], [1.167, 7.34, 17.537], [3.573, 7.076, 21.569], [5.275, 3.936, 25.68], [6.968, 6.803, 21.562], [5.164, 9.634, 20.28], [10.532, 4.261, 23.866], [8.772, 1.499, 25.622], [1.154, 7.833, 14.832], [1.785, 6.749, 25.628], [1.778, 10.628, 24.151], [7.853, 8.39, 20.738], [3.534, 6.792, 23.672], [3.528, 9.517, 23.87], [10.529, 6.788, 23.675], [8.781, 6.748, 25.63], [5.656, 6.237, 13.908], [7.04, 1.828, 21.557], [7.027, 1.539, 23.666], [5.28, 9.186, 25.678], [7.03, 8.04, 25.257], [3.545, 3.174, 20.036], [8.759, 2.858, 21.615], [10.53, 8.044, 25.254], [5.31, 5.587, 21.986], [5.36, 8.152, 21.667], [7.027, 2.791, 25.25], [8.781, 5.378, 24.157], [5.279, 6.746, 25.634], [9.06, 6.578, 18.359], [5.35, 2.938, 21.652], [10.936, 5.819, 19.862], [7.146, 4.397, 17.07], [7.764, 3.078, 18.036], [7.438, 1.613, 17.288], [6.565, 6.121, 19.663], [2.248, 0.471, 16.912], [10.69, 6.021, 17.922], [3.515, 1.8, 16.875], [10.332, 5.105, 16.382], [9.329, 8.122, 14.255], [5.087, 4.041, 15.41], [9.814, 6.567, 13.274], [8.795, 9.847, 20.007], [9.152, 7.853, 15.948], [3.264, 9.126, 16.361], [3.532, 5.732, 20.103], [1.804, 3.481, 15.524], [6.378, 5.348, 15.359], [4.719, 4.368, 18.13], [10.343, 8.68, 20.479], [6.445, 6.795, 16.51], [3.464, 8.48, 20.068], [9.552, 3.364, 18.16], [10.147, 0.644, 19.889], [9.794, 9.951, 13.932], [1.683, 9.942, 18.327], [10.804, 3.204, 16.462], [5.882, 8.822, 18.65], [2.792, 7.714, 15.357], [1.47, 2.886, 21.351], [3.205, 6.088, 16.009], [1.517, 0.277, 15.385]]}, "run_times": ["melt and quench of 2 cells with the learned potential PET-MAD, 64 runs (176 atoms): 2,081 to 5,469 s each on 4 vCPUs (AMD EPYC, Intel Xeon).", "r²SCAN relaxation, 127 runs (176 atoms): 154 to 815 s each on 16 vCPUs (AMD EPYC, Intel Xeon).", "HSE06 single point, 4 runs (176 atoms): 682 to 804 s each on 16 vCPUs (AMD EPYC, Intel Xeon)."]}